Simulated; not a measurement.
{"formula": "Sr2V3O9", "space_group": "Cc", "property": "infrared spectrum", "method": {"name": "r²SCAN+U (U = 1 eV on V), from the harmonic vibrations at Γ and the Born charges, with those charges from Berry phases, and with the electronic permittivity in HSE06", "program": "dft", "known_error": "In our tests of r²SCAN on 200 measured infrared and Raman lines of 41 crystals, half of the frequencies were within 1.6% and nine in ten within 7%, soft ones worst, but no intensity was compared with a measurement; none of those tests was on a magnet."}, "notes": ["In our tests HSE06's electronic permittivity was 5% below the measured one in MnO, and 7 to 25% below PBEsol+U's in four oxides.", "By symmetry, the optical modes are 40A′ + 41A″, seen in both Raman and infrared spectra.", "Only a few kinds of bond are examined in naming a mode's motion, so it may also stretch others.", "The magnetic order has less symmetry than the atoms, and the modes are averaged over its domains, so any splitting that it causes is left out.", "The lines are at their harmonic, transverse frequencies. Stability away from Γ wasn't calculated. Intensities are areas, averaged over directions and for a mole of the formula as it's written. A relative one has the largest as 100. Brackets give the direction of the field that is absorbed. Only the main shares of the kinetic energy are given.", "The remaining notes are on the crystal's structure and ground state.", "r²SCAN+U can choose the wrong magnetic order, or give one to a crystal that really has none.", "A U can give moments to a compound with one d electron that really has none, as it does the metal SrVO₃, and VO₂, whose ions really pair."], "values": {"infrared_active_lines": 81, "strongest_line_cm-1": 771, "its_intensity_km_per_mol": 2452, "total_intensity_km_per_mol": 13047, "highest_polar_longitudinal_frequency_cm-1": 978, "lines": [{"frequency_cm-1": 36, "symmetry": "A″ (∥ b)", "relative_intensity": 0, "raman_active": true, "kinetic_energy": "Sr 66%, O 26%"}, {"frequency_cm-1": 68, "symmetry": "A′ (⊥ b)", "relative_intensity": 0, "raman_active": true, "kinetic_energy": "Sr 78%, O 17%"}, {"frequency_cm-1": 70, "symmetry": "A″ (∥ b)", "relative_intensity": 0, "raman_active": true, "kinetic_energy": "Sr 55%, O 29%, V 17%"}, {"frequency_cm-1": 77, "symmetry": "A′ (⊥ b)", "relative_intensity": 5, "raman_active": true, "kinetic_energy": "Sr 48%, O 34%, V 19%"}, {"frequency_cm-1": 85, "symmetry": "A″ (∥ b)", "relative_intensity": 0, "raman_active": true, "kinetic_energy": "Sr 64%, O 23%"}, {"frequency_cm-1": 98, "symmetry": "A′ (⊥ b)", "relative_intensity": 0, "raman_active": true, "kinetic_energy": "Sr 88%"}, {"frequency_cm-1": 104, "symmetry": "A″ (∥ b)", "relative_intensity": 0, "raman_active": true, "kinetic_energy": "Sr 81%"}, {"frequency_cm-1": 109, "symmetry": "A′ (⊥ b)", "relative_intensity": 1, "raman_active": true, "kinetic_energy": "Sr 47%, O 31%, V 22%"}, {"frequency_cm-1": 113, "symmetry": "A′ (⊥ b)", "relative_intensity": 0, "raman_active": true, "kinetic_energy": "Sr 88%"}, {"frequency_cm-1": 122, "symmetry": "A″ (∥ b)", "relative_intensity": 0, "raman_active": true, "kinetic_energy": "O 61%, Sr 25%"}, {"frequency_cm-1": 124, "symmetry": "A″ (∥ b)", "relative_intensity": 0, "raman_active": true, "kinetic_energy": "O 68%, Sr 16%, V 16%"}, {"frequency_cm-1": 127, "symmetry": "A′ (⊥ b)", "relative_intensity": 2, "raman_active": true, "kinetic_energy": "O 43%, Sr 35%, V 22%"}, {"frequency_cm-1": 127, "symmetry": "A″ (∥ b)", "relative_intensity": 0, "raman_active": true, "kinetic_energy": "Sr 66%, O 28%"}, {"frequency_cm-1": 140, "symmetry": "A′ (⊥ b)", "relative_intensity": 7, "raman_active": true, "kinetic_energy": "Sr 42%, O 34%, V 24%"}, {"frequency_cm-1": 141, "symmetry": "A″ (∥ b)", "relative_intensity": 16, "raman_active": true, "kinetic_energy": "Sr 58%, O 27%"}, {"frequency_cm-1": 144, "symmetry": "A″ (∥ b)", "relative_intensity": 1, "raman_active": true, "kinetic_energy": "Sr 44%, O 36%, V 20%"}, {"frequency_cm-1": 147, "symmetry": "A′ (⊥ b)", "relative_intensity": 2, "raman_active": true, "kinetic_energy": "O 51%, Sr 27%, V 23%"}, {"frequency_cm-1": 151, "symmetry": "A′ (⊥ b)", "relative_intensity": 0, "raman_active": true, "kinetic_energy": "O 56%, V 38%"}, {"frequency_cm-1": 170, "symmetry": "A″ (∥ b)", "relative_intensity": 0, "raman_active": true, "kinetic_energy": "O 51%, Sr 30%, V 19%"}, {"frequency_cm-1": 171, "symmetry": "A′ (⊥ b)", "relative_intensity": 6, "raman_active": true, "kinetic_energy": "O 73%"}, {"frequency_cm-1": 173, "symmetry": "A″ (∥ b)", "relative_intensity": 0, "raman_active": true, "kinetic_energy": "O 62%, V 20%, Sr 18%"}, {"frequency_cm-1": 177, "symmetry": "A′ (⊥ b)", "relative_intensity": 1, "raman_active": true, "kinetic_energy": "O 58%, V 34%"}, {"frequency_cm-1": 181, "symmetry": "A″ (∥ b)", "relative_intensity": 0, "raman_active": true, "kinetic_energy": "O 61%, V 34%"}, {"frequency_cm-1": 191, "symmetry": "A′ (⊥ b)", "relative_intensity": 0, "raman_active": true, "kinetic_energy": "O 65%, V 18%, Sr 17%"}, {"frequency_cm-1": 199, "symmetry": "A″ (∥ b)", "relative_intensity": 0, "raman_active": true, "kinetic_energy": "O 50%, V 44%"}, {"frequency_cm-1": 200, "symmetry": "A′ (⊥ b)", "relative_intensity": 0, "raman_active": true, "kinetic_energy": "O 78%"}, {"frequency_cm-1": 203, "symmetry": "A″ (∥ b)", "relative_intensity": 0, "raman_active": true, "kinetic_energy": "O 64%, V 27%"}, {"frequency_cm-1": 211, "symmetry": "A′ (⊥ b)", "relative_intensity": 0, "raman_active": true, "kinetic_energy": "O 61%, V 34%"}, {"frequency_cm-1": 215, "symmetry": "A″ (∥ b)", "relative_intensity": 0, "raman_active": true, "kinetic_energy": "O 69%, V 27%"}, {"frequency_cm-1": 224, "symmetry": "A′ (⊥ b)", "relative_intensity": 0, "raman_active": true, "kinetic_energy": "O 76%, V 19%"}, {"frequency_cm-1": 226, "symmetry": "A″ (∥ b)", "relative_intensity": 0, "raman_active": true, "kinetic_energy": "O 85%"}, {"frequency_cm-1": 239, "symmetry": "A′ (⊥ b)", "relative_intensity": 0, "raman_active": true, "kinetic_energy": "O 92%"}, {"frequency_cm-1": 250, "symmetry": "A″ (∥ b)", "relative_intensity": 0, "raman_active": true, "kinetic_energy": "O 71%, V 27%"}, {"frequency_cm-1": 258, "symmetry": "A″ (∥ b)", "relative_intensity": 0, "raman_active": true, "kinetic_energy": "O 55%, V 44%"}, {"frequency_cm-1": 262, "symmetry": "A′ (⊥ b)", "relative_intensity": 2, "raman_active": true, "kinetic_energy": "O 83%, V 15%"}, {"frequency_cm-1": 266, "symmetry": "A″ (∥ b)", "relative_intensity": 0, "raman_active": true, "kinetic_energy": "O 67%, V 31%"}, {"frequency_cm-1": 271, "symmetry": "A′ (⊥ b)", "relative_intensity": 5, "raman_active": true, "kinetic_energy": "O 52%, V 46%"}, {"frequency_cm-1": 279, "symmetry": "A′ (⊥ b)", "relative_intensity": 11, "raman_active": true, "kinetic_energy": "O 77%, V 23%"}, {"frequency_cm-1": 298, "symmetry": "A′ (⊥ b)", "relative_intensity": 1, "raman_active": true, "kinetic_energy": "O 73%, V 26%"}, {"frequency_cm-1": 298, "symmetry": "A″ (∥ b)", "relative_intensity": 0, "raman_active": true, "kinetic_energy": "O 80%, V 20%"}, {"frequency_cm-1": 304, "symmetry": "A″ (∥ b)", "relative_intensity": 3, "raman_active": true, "kinetic_energy": "O 70%, V 29%"}, {"frequency_cm-1": 320, "symmetry": "A″ (∥ b)", "relative_intensity": 0, "raman_active": true, "kinetic_energy": "O 90%"}, {"frequency_cm-1": 320, "symmetry": "A′ (⊥ b)", "relative_intensity": 8, "raman_active": true, "kinetic_energy": "V 57%, O 43%"}, {"frequency_cm-1": 330, "symmetry": "A′ (⊥ b)", "relative_intensity": 0, "raman_active": true, "kinetic_energy": "O 95%"}, {"frequency_cm-1": 344, "symmetry": "A″ (∥ b)", "relative_intensity": 15, "raman_active": true, "kinetic_energy": "O 71%, V 29%"}, {"frequency_cm-1": 350, "symmetry": "A′ (⊥ b)", "relative_intensity": 0, "raman_active": true, "kinetic_energy": "O 94%"}, {"frequency_cm-1": 354, "symmetry": "A′ (⊥ b)", "relative_intensity": 17, "raman_active": true, "kinetic_energy": "O 79%, V 21%"}, {"frequency_cm-1": 358, "symmetry": "A″ (∥ b)", "relative_intensity": 0, "raman_active": true, "kinetic_energy": "O 92%"}, {"frequency_cm-1": 370, "symmetry": "A′ (⊥ b)", "relative_intensity": 9, "raman_active": true, "kinetic_energy": "O 84%, V 15%"}, {"frequency_cm-1": 372, "symmetry": "A″ (∥ b)", "relative_intensity": 1, "raman_active": true, "kinetic_energy": "O 82%, V 18%"}, {"frequency_cm-1": 380, "symmetry": "A′ (⊥ b)", "relative_intensity": 0, "raman_active": true, "kinetic_energy": "O 87%"}, {"frequency_cm-1": 386, "symmetry": "A″ (∥ b)", "relative_intensity": 4, "raman_active": true, "kinetic_energy": "O 79%, V 21%"}, {"frequency_cm-1": 389, "symmetry": "A′ (⊥ b)", "relative_intensity": 6, "raman_active": true, "kinetic_energy": "O 66%, V 34%"}, {"frequency_cm-1": 393, "symmetry": "A′ (⊥ b)", "relative_intensity": 0, "raman_active": true, "kinetic_energy": "O 87%"}, {"frequency_cm-1": 398, "symmetry": "A″ (∥ b)", "relative_intensity": 0, "raman_active": true, "kinetic_energy": "O 85%"}, {"frequency_cm-1": 407, "symmetry": "A″ (∥ b)", "relative_intensity": 0, "raman_active": true, "kinetic_energy": "O 81%, V 19%"}, {"frequency_cm-1": 414, "symmetry": "A″ (∥ b)", "relative_intensity": 0, "raman_active": true, "kinetic_energy": "O 86%"}, {"frequency_cm-1": 424, "symmetry": "A″ (∥ b)", "relative_intensity": 0, "raman_active": true, "kinetic_energy": "O 73%, V 27%"}, {"frequency_cm-1": 427, "symmetry": "A′ (⊥ b)", "relative_intensity": 0, "raman_active": true, "kinetic_energy": "O 85%"}, {"frequency_cm-1": 458, "symmetry": "A′ (⊥ b)", "relative_intensity": 10, "raman_active": true, "kinetic_energy": "O 75%, V 25%"}, {"frequency_cm-1": 463, "symmetry": "A″ (∥ b)", "relative_intensity": 12, "raman_active": true, "kinetic_energy": "O 75%, V 25%"}, {"frequency_cm-1": 473, "symmetry": "A′ (⊥ b)", "relative_intensity": 0, "raman_active": true, "kinetic_energy": "O 91%"}, {"frequency_cm-1": 485, "symmetry": "A″ (∥ b)", "relative_intensity": 2, "raman_active": true, "kinetic_energy": "O 75%, V 25%"}, {"frequency_cm-1": 724, "symmetry": "A′ (⊥ b)", "relative_intensity": 71, "raman_active": true, "kinetic_energy": "O 65%, V 35%", "motion": "stretches V–O"}, {"frequency_cm-1": 743, "symmetry": "A″ (∥ b)", "relative_intensity": 15, "raman_active": true, "kinetic_energy": "O 70%, V 30%", "motion": "stretches V–O"}, {"frequency_cm-1": 768, "symmetry": "A″ (∥ b)", "relative_intensity": 69, "raman_active": true, "kinetic_energy": "O 76%, V 24%", "motion": "stretches V–O"}, {"frequency_cm-1": 771, "symmetry": "A′ (⊥ b)", "relative_intensity": 100, "raman_active": true, "kinetic_energy": "O 72%, V 28%", "motion": "stretches V–O"}, {"frequency_cm-1": 788, "symmetry": "A′ (⊥ b)", "relative_intensity": 1, "raman_active": true, "kinetic_energy": "O 74%, V 26%", "motion": "stretches V–O"}, {"frequency_cm-1": 801, "symmetry": "A″ (∥ b)", "relative_intensity": 8, "raman_active": true, "kinetic_energy": "O 70%, V 30%", "motion": "stretches V–O"}, {"frequency_cm-1": 808, "symmetry": "A′ (⊥ b)", "relative_intensity": 11, "raman_active": true, "kinetic_energy": "O 78%, V 21%", "motion": "stretches V–O"}, {"frequency_cm-1": 837, "symmetry": "A″ (∥ b)", "relative_intensity": 11, "raman_active": true, "kinetic_energy": "O 72%, V 28%", "motion": "stretches V–O"}, {"frequency_cm-1": 837, "symmetry": "A′ (⊥ b)", "relative_intensity": 39, "raman_active": true, "kinetic_energy": "O 66%, V 34%", "motion": "stretches V–O"}, {"frequency_cm-1": 848, "symmetry": "A″ (∥ b)", "relative_intensity": 2, "raman_active": true, "kinetic_energy": "O 67%, V 33%", "motion": "stretches V–O"}, {"frequency_cm-1": 871, "symmetry": "A′ (⊥ b)", "relative_intensity": 0, "raman_active": true, "kinetic_energy": "O 89%", "motion": "stretches V–O"}, {"frequency_cm-1": 880, "symmetry": "A″ (∥ b)", "relative_intensity": 5, "raman_active": true, "kinetic_energy": "O 95%", "motion": "stretches V–O"}, {"frequency_cm-1": 881, "symmetry": "A′ (⊥ b)", "relative_intensity": 0, "raman_active": true, "kinetic_energy": "O 99%", "motion": "stretches V–O"}, {"frequency_cm-1": 906, "symmetry": "A″ (∥ b)", "relative_intensity": 0, "raman_active": true, "kinetic_energy": "O 67%, V 32%", "motion": "stretches V–O"}, {"frequency_cm-1": 907, "symmetry": "A′ (⊥ b)", "relative_intensity": 33, "raman_active": true, "kinetic_energy": "O 68%, V 32%", "motion": "stretches V–O"}, {"frequency_cm-1": 921, "symmetry": "A″ (∥ b)", "relative_intensity": 9, "raman_active": true, "kinetic_energy": "O 86%", "motion": "stretches V–O"}, {"frequency_cm-1": 935, "symmetry": "A′ (⊥ b)", "relative_intensity": 0, "raman_active": true, "kinetic_energy": "O 75%, V 25%", "motion": "stretches V–O"}, {"frequency_cm-1": 974, "symmetry": "A″ (∥ b)", "relative_intensity": 0, "raman_active": true, "kinetic_energy": "O 80%, V 20%", "motion": "stretches V–O"}]}, "structure": {"cell": {"a": 7.555, "b": 16.254, "c": 6.96, "beta": 119.86}, "sites": [["Sr", "4a", 0, 0.0483, 0], ["Sr", "4a", 0.0033, 0.3745, 0.5007], ["V", "4a", 0.0016, 0.4211, 0.0008], ["V", "4a", 0.0024, 0.1602, 0.5028], ["V", "4a", 0.22, 0.2448, 0.2195], ["O", "4a", 0.0023, 0.2126, 0.0093], ["O", "4a", 0.1161, 0.0988, 0.7289], ["O", "4a", 0.1435, 0.3601, 0.2379], ["O", "4a", 0.1646, 0.4821, 0.9722], ["O", "4a", 0.1702, 0.2236, 0.4726], ["O", "4a", 0.3343, 0.2746, 0.0279], ["O", "4a", 0.3381, 0.0193, 0.5319], ["O", "4a", 0.3618, 0.1388, 0.2616], ["O", "4a", 0.3885, 0.4025, 0.7794]], "relaxed_in": "r²SCAN+U (U = 1 eV on V)", "starting_structure": "a calculated one from the Materials Project"}, "ground_state": {"method": "r²SCAN+U", "program": "dft", "energy_above_hull_meV_per_atom": 0, "magnetic_order": "antiferromagnetic"}, "notes_on_the_results": {"notes": ["The Born charges, as means over directions and each element's atoms, are 2.76 for Sr, 4.19 for V and −2.01 for O. A line's dipole needn't follow from the mean Born charges, since their principal values run from 3.15 to 5.53 for V and from −4.54 to −0.86 for O."]}, "run_times": {"this_property": ["r²SCAN+U finite-difference Γ-point phonons with their ground state (56 atoms, 24 k-points, spin-polarised): 82 min on 16 vCPUs (AMD EPYC).", "r²SCAN+U single point with Berry-phase polarisation, 68 runs (56 atoms, 48 k-points, spin-polarised): 6 to 8 s each on one H100 GPU, summing to 8.9 min.", "r²SCAN+U single point with Berry-phase polarisation, 101 runs (56 atoms, 48 k-points, spin-polarised): 75 s to 11 min each on 16 vCPUs, summing to 3.9 h.", "HSE06 single point (56 atoms, 8 k-points, spin-polarised): 44 min on 16 vCPUs (AMD EPYC).", "HSE06 DFPT permittivity and Born charges with their ground state (56 atoms, 8 k-points, further k-points of its own for the field's response, spin-polarised): 21 min on 32 vCPUs (AMD EPYC).", "Together these used 107 vCPU-hours and 8.9 min of an H100."]}}